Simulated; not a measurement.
{"formula": "Zr2Ga3Al3", "space_group": "Pmmm", "property": "orbital make-up of the electronic states", "method": {"name": "r²SCAN, with Löwdin's projections of the states", "program": "our DFT code", "known_error": "In our tests on 61 crystals, our DFT code and VASP agreed within 0.05 eV on a centre and 1 point on a share nine times in ten, but another choice of orbitals often changes a share by 10 to 60% of itself, and typically moves a centre by 0.1 eV, or by 0.3 for an early metal's d and 0.7 for a metal's p."}, "notes": ["Our DFT code projects the states on free atoms' orbitals, made orthogonal by Löwdin's method, and our own script averages over energy, so counts and shares are approximate.", "A shell's centre is the mean energy of the middle 80% of its filled states, over all its element's atoms, and its marks are the means around their 10% and 90% points. Its count includes its share of the bonds, so a formally empty shell has one too.", "Energies are from the Fermi level, and states are counted down to −17 eV. A shell may have gaps between its marks, so its centre is a mean and needn't be a level. Weight in a distant band can pull a mark far out, and the centre too.", "Densities of states are of both spins, and are converged to about 5%, except beside narrow peaks and in dips. Those at the Fermi level are averaged over about 0.1 eV, so beside a steep edge they take in its tail.", "The rest of the states lies in shells that aren't named, such as most elements' outer s, or in no orbital, as between the atoms. Most metals' empty p shells aren't projected on, so their neighbours' counts and shares take in part of that weight."], "structure": {"cell": {"a": 4.039, "b": 4.075, "c": 8.255}, "sites": [["Zr", "2q", 0, 0, 0.2442], ["Ga", "1b", 0.5, 0, 0], ["Ga", "2t", 0.5, 0.5, 0.2606], ["Al", "1d", 0.5, 0, 0.5], ["Al", "1e", 0, 0.5, 0], ["Al", "1g", 0, 0.5, 0.5]], "relaxed_in": "r²SCAN", "starting_structure": "a calculated one from the Alexandria database"}, "values": {"filled_shells": {"Zr 4d": {"electrons_per_atom": 3.4, "centre_eV": -2.89, "lower_mark_eV": -6.4, "upper_mark_eV": -0.7}, "Ga 4s": {"electrons_per_atom": 1.0, "centre_eV": -7.13, "lower_mark_eV": -10.1, "upper_mark_eV": -2.7}, "Ga 4p": {"electrons_per_atom": 2.1, "centre_eV": -4.07, "lower_mark_eV": -8.3, "upper_mark_eV": -1.4}, "Al 3p": {"electrons_per_atom": 2.0, "centre_eV": -4.33, "lower_mark_eV": -9.0, "upper_mark_eV": -1.3}}, "states_at_the_fermi_level_per_eV_per_atom": 0.45, "mean_states_per_eV_per_atom_in_ranges_from_the_fermi_level": {"−1.5 to 0 eV": 0.28, "−0.3 to 0 eV": 0.37, "0 to 0.3 eV": 0.5, "0 to 1.5 eV": 0.51}, "shares_at_the_fermi_level_percent": {"Zr 4d": 42, "Ga 4p": 20, "Al 3p": 16, "Ga 4s": 9, "the rest": 12}, "states_at_the_fermi_level_per_eV_per_atom_of_its_element": {"Zr 4d": 0.76, "Ga 4s": 0.1, "Ga 4p": 0.24, "Al 3p": 0.2}}, "ground_state": {"method": "r²SCAN", "program": "our DFT code", "energy_above_hull_meV_per_atom": 61, "magnetic_order": "none"}, "notes_on_the_results": {"notes": ["Within 1.5 eV of the Fermi level the density of states, per eV and atom and averaged over about 0.1 eV, is highest (0.72) at the upper end of that range. Within 1.5 eV of the Fermi level it is lowest (0.22) at −0.50 eV.", "The remaining notes are on the crystal's structure and ground state.", "Another structure of this formula, one from our own calculations in space group I4mm, lies 60 meV per atom below the crystal."]}, "run_times": {"this_property": ["Our DFT code, r²SCAN single point with density of states (8 atoms, 405 k-points, 2,048-point k-mesh for the density of states): 15 s on 16 vCPUs (AMD EPYC)."]}}